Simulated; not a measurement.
{"formula": "CaIrF6", "space_group": "R-3", "property": "vacancy", "of": {"defect": "Ir vacancy", "charge": 0}, "method": {"name": "r²SCAN supercell, relaxed in a fixed cell", "program": "dft", "known_error": "In 25 pure metals the vacancy's energy was 0.3 eV from the measured one on average and up to 1.1 eV off, and five vacancies other than O's in compounds with a gap were 0.2 to 1.1 eV too low; no alloy or metallic compound was checked, and of magnetic compounds only two oxides, whose O vacancies were 0.3 and 0.9 eV too high."}, "notes": ["Only the neutral defect was calculated, though in a crystal with a gap a charged one may cost less.", "The values leave out spin–orbit coupling.", "The remaining notes are on the crystal's structure and ground state.", "With spin–orbit coupling a gap in r²SCAN is usually too narrow, so it needn't be nearer the real one than the gap without.", "The magnetic orders were compared without spin–orbit coupling, which is strong on Ir, and can change which is lowest.", "r²SCAN can choose the wrong magnetic order, or give one to a crystal that really has none."], "caution": "Some of these results are doubtful; see the notes after them.", "values": {"formation_energy_with_its_atom_put_in_its_element_eV": null, "element_as": null, "change_of_net_moment_muB": null}, "structure": {"cell": {"a": 5.29, "c": 14.804}, "sites": [["Ca", "3a", 0, 0, 0], ["Ir", "3b", 0, 0, 0.5], ["F", "18f", 0.0325, 0.3752, 0.2441]], "relaxed_in": "r²SCAN", "starting_structure": "a calculated one, made by putting other elements into a structure from the Materials Project or the Crystallography Open Database and relaxing it with the learned potential PET-OMat"}, "ground_state": {"method": "r²SCAN", "program": "dft", "energy_above_hull_meV_per_atom": 0, "magnetic_order": "ferromagnetic", "kind_of_order_is_decided_in_this_method": false}, "notes_on_the_results": {"notes": ["Those differ slightly, which adds to the error of any difference between the runs, and can by itself fail a check.", "Its energy isn't settled. Of the 27 atoms over 5.1 Å away, it moves 11 by more than the 0.5 Å that is allowed. The largest such move is F's 1.39 Å, so the supercell may be too small for it, or the crystal unstable. It changes the moments of atoms over 5.1 Å away by up to 0.4 μB, so the supercell has left the crystal's magnetic state. In a supercell of 64 atoms that repeats every 10.6 Å, the calculation gave 3.07 eV for the vacancy, against fcc Ir (space group Fm-3m). That is after 0.11 eV was taken off, by an estimate, for electrons or holes that crowd the bands. The vacancy is set against the supercell relaxed without it, which lies 0.02 eV under the undistorted crystal. The cell's net moment changed by +3.00 μB. A lone vacancy's energy in this crystal may be very different, so nothing here counts as a value. A learned potential (PET-OMat) gave DFT its first guess. Six further starting structures for DFT had a new bond or two between the vacancy's anions, or one anion moved into the empty site. One of the first kind gave the lowest form, though those anions moved apart again. Its lead over the other forms may include the crystal's own gain.", "The remaining notes are on the crystal's structure and ground state.", "The magnetic order is undecided, since the lowest states are too close to rank with confidence.", "The gap depends on the order: in r²SCAN and on the same k-points, another state, with opposed spins and no net moment, has a gap that is 0.09 eV wider.", "Without a U, the gap in r²SCAN of a compound with moments on an open d shell can be several times too narrow.", "Spin–orbit coupling takes the ground state's largest spin moment from 0.52 to 0.33 μB."]}, "run_times": {"this_property": ["The learned potential PET-OMat, relaxations of a supercell with a vacancy (63 atoms, 1 defect position): 98 s on 16 vCPUs (AMD EPYC).", "r²SCAN relaxation in a fixed cell, 8 runs (16 k-points, spin-polarised): from 4.6 min (63 atoms, 12 steps) to 12 min (64 atoms, 36 steps) on 16 vCPUs (AMD EPYC), summing to 57 min.", "r²SCAN single point, 11 runs (spin-polarised): from 59 s (63 atoms, 16 k-points) to 3.4 min (63 atoms, 50 k-points) on 16 vCPUs (AMD EPYC), summing to 19 min.", "r²SCAN single point (8 atoms, 128 k-points, spin-polarised): 8 s on 4 vCPUs (AMD EPYC).", "r²SCAN relaxation in a fixed cell, 3 runs (63 atoms, 16 k-points, spin-polarised): from 2.6 min (3 steps) to 22 min (16 steps) on 16 vCPUs (AMD EPYC), summing to 33 min.", "r²SCAN single point, 2 runs (63 atoms, 16 k-points, spin-polarised): 2.2 to 2.8 min each on 16 vCPUs (AMD EPYC).", "Together these used 31 vCPU-hours.", "Its runs, timed or not, include those on the perfect crystal, but not any shared ones behind its element's energy."]}}